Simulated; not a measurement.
{"formula": "Cu2Pd3O8", "space_group": "C2/m", "property": "band gap", "method": {"name": "HSE06, without phonons or spin–orbit coupling", "program": "dft", "known_error": "In our tests on nine magnetic oxides of copper, HSE06's gap was always wider than the measured one, by 1.4 eV on average."}, "notes": ["HSE06's band edges were sought on its k-mesh, at points where the ground state's bands lie at or near their edges, and where its own levels pointed to a narrower gap. So a place that symmetry doesn't fix is usually taken from those bands, and is only rough.", "Coordinates of k are in the reciprocal axes of the conventional cell.", "The remaining notes are on the crystal's structure and ground state.", "r²SCAN binds monovalent Cu in oxides too weakly against divalent Cu and the metal, by about 0.1 eV for each Cu atom in our test against measurement. So it makes Cu₂O unstable against CuO and Cu, though the real one is stable.", "r²SCAN can choose the wrong magnetic order, or give one to a crystal that really has none."], "values": {"band_gap_eV": 2.11, "gap_type": "indirect", "valence_top_at": "zone-boundary point k = (1, 0, 0)", "conduction_bottom_at": "near k = (0, 0.6, 0.5)", "least_direct_gap_eV": 2.36, "least_direct_gap_at": "near k = (0.86, 0, −0.43)", "sizes_of_the_largest_moments_within_atomic_spheres_μB": {"Cu": 0.76}}, "structure": {"cell": {"a": 9.577, "b": 5.848, "c": 5.211, "beta": 100.85}, "sites": [["Cu", "4i", 0.2874, 0, 0.9378], ["Pd", "2a", 0, 0, 0], ["Pd", "4h", 0, 0.2531, 0.5], ["O", "4i", 0.1083, 0, 0.3631], ["O", "4i", 0.3927, 0, 0.6281], ["O", "8j", 0.1267, 0.2303, 0.86]], "relaxed_in": "r²SCAN", "starting_structure": "a calculated one from the Alexandria database"}, "ground_state": {"method": "r²SCAN", "program": "dft", "energy_above_hull_meV_per_atom": 45, "band_gap_eV": 0.33, "magnetic_order": "antiferromagnetic"}, "run_times": {"this_property": ["HSE06 single point with band energies (13 atoms, 50 k-points, bands at 8 k-points, spin-polarised): 47 s on 16 vCPUs (AMD EPYC)."]}}